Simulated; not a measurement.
{"formula": "AgAlSe2", "space_group": "P3m1", "property": "effective masses", "method": {"name": "r²SCAN without spin–orbit coupling or phonons, as the bare bands' conductivity masses, averaged over each edge's carriers at 300 K", "program": "The DFT code and BoltzTraP2 26.3.1", "known_error": "In our tests against HSE06 with spin–orbit coupling, r²SCAN's mean masses were 8% off for the electrons of 12 semiconductors and 13% off for the holes of nine, which were mostly too light."}, "notes": ["A carrier's mass is the harmonic mean over directions.", "The distance to the next band is the least at one k-point, among the states within 0.1 eV of the edge.", "Coordinates of k are in the reciprocal axes of the conventional cell.", "The remaining notes are on the crystal's structure and ground state.", "r²SCAN puts Cu's and Ag's filled d levels too high, so such a compound's gap is typically 0.6 to 1.1 eV too narrow, and can close."], "values": {"electron_mass_mₑ": 0.17, "electron_masses_by_direction_mₑ": {"in the ab plane": 0.18, "along c": 0.16}, "electron_density_of_states_mass_mₑ": 0.18, "effective_density_of_conduction_states_at_300_K_per_cm3": 1.9e+18, "conduction_bottom_at": "Γ", "distance_to_the_next_conduction_band_eV": 2.78, "hole_mass_mₑ": 0.63, "hole_masses_by_direction_mₑ": {"in the ab plane": 0.51, "along c": 1.2}, "hole_density_of_states_mass_mₑ": 2.7, "effective_density_of_valence_states_at_300_K_per_cm3": 1.1e+20, "valence_top_at": "near k = (0, 0.14, 0.08)", "distance_to_the_next_valence_band_eV": 0.09}, "structure": {"cell": {"a": 3.724, "c": 7.131}, "sites": [["Ag", "1a", 0, 0, 0], ["Al", "1b", "1/3", "2/3", 0.4596], ["Se", "1a", 0, 0, 0.6438], ["Se", "1c", "2/3", "1/3", 0.2499]], "relaxed_in": "r²SCAN", "starting_structure": "a calculated one from the Alexandria database"}, "ground_state": {"method": "r²SCAN", "program": "dft", "energy_above_hull_meV_per_atom": 96, "magnetic_order": "none"}, "notes_on_the_results": {"notes": ["The remaining notes are on the crystal's structure and ground state.", "The crystal lies 96 meV per atom above another structure of this formula, a measured one (COD 1509160) in space group I-42d."]}, "run_times": {"this_property": ["r²SCAN single point with band energies, 6 runs (4 atoms, 144 k-points): from 6 s (bands at 1 k-point) to 16 s (bands at 320 k-points) on 4 vCPUs (AMD EPYC), summing to 68 s.", "BoltzTraP2, band interpolation and Boltzmann transport (4 atoms, 3 bands, 569 irreducible k-points): 11 s on 4 vCPUs (AMD EPYC).", "Together these used 5.3 vCPU-minutes."]}}